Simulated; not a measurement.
{"formula": "Hf4ZnC2", "space_group": "Cmcm", "property": "electric field gradients and quadrupole couplings", "method": {"name": "r²SCAN", "program": "dft", "known_error": "In our tests on 74 crystals, 83 quadrupole couplings of various elements lay typically 10% from the measured ones, and within 25% four times in five, though small ones can be far off."}, "notes": ["The gradients are for atoms at rest. Vzz is the tensor's principal value of largest size. A coupling is the size of eQVzz/h, for the isotope's tabulated quadrupole moment Q (Stone, IAEA, INDC(NDS)-0833, 2021). A site's number counts its element's sites in the structure's order.", "Spin–orbit coupling is left out, which can move the gradients at and beside Hf. In our tests it moved some heavy elements' by next to nothing, and Bi's in Bi₂Se₃ by over half."], "caution": "Some of these results are doubtful; see the notes after them.", "values": {"sites": {"Hf1": {"Vzz_1e21_V_per_m2": 29.6, "asymmetry": 0.18, "isotope": "177Hf", "quadrupole_coupling_size_MHz": 2414, "highest_NQR_line_MHz": 515}, "Hf2": {"Vzz_1e21_V_per_m2": 18.6, "asymmetry": 0.72, "isotope": "177Hf", "quadrupole_coupling_size_MHz": 1514, "highest_NQR_line_MHz": 307}, "Hf3": {"Vzz_1e21_V_per_m2": -8.02, "asymmetry": 0.82, "isotope": "177Hf", "quadrupole_coupling_size_MHz": 654, "highest_NQR_line_MHz": 130}, "Zn": {"Vzz_1e21_V_per_m2": -2.48, "asymmetry": 0.69, "Vzz_axis": "along c", "isotope": "67Zn", "quadrupole_coupling_size_MHz": 7.33, "highest_NQR_line_MHz": 2.04}, "C": {"Vzz_1e21_V_per_m2": 0.31, "asymmetry": 0.21}}}, "structure": {"cell": {"a": 3.364, "b": 11.14, "c": 11.698}, "sites": [["Hf", "4a", 0, 0, 0], ["Hf", "4c", 0, 0.4256, 0.25], ["Hf", "8f", 0, 0.2613, 0.6081], ["Zn", "4c", 0, 0.1119, 0.25], ["C", "8f", 0, 0.364, 0.0591]], "relaxed_in": "r²SCAN", "starting_structure": "a calculated one from the Alexandria database"}, "ground_state": {"method": "r²SCAN", "program": "dft", "energy_above_hull_meV_per_atom": 32, "magnetic_order": "none"}, "notes_on_the_results": {"notes": ["At Hf1, Hf2, Hf3 and C, a coarser mesh of k-points may change the gradient by up to a quarter, or by 0.04 × 10²¹ V/m² where it is small.", "Where the asymmetry is near 1, Vzz's sign and axis say little."]}, "run_times": {"this_property": ["r²SCAN single point with electric field gradients, 2 runs (14 atoms): 10 s (450 k-points) and 24 s (882 k-points) on 16 vCPUs (AMD EPYC)."]}}